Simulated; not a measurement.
{"material": "amorphous SiO₂/largely crystalline HfO₂ with an oxide layer of Ce, at 3.6×10¹⁴ cations/cm²", "family": "thinner and thicker dipole layers between amorphous silica and largely crystalline hafnia", "design": {"dopant": "Ce", "codopant": null, "share": 50, "cations": 4}, "added_cations_1e14_per_cm2": {"Ce": 3.63}, "method": "Learned potentials made this structure. NEP89 quenched the two films, and PET-MAD relaxed them, and then, with every mass set to 25 u, melted the middle of the stack at 5000 K, held it at 3200 K for 4.5 ps, cooled it to 1400 K in 9 ps and then to 100 K, and relaxed it. r²SCAN at 500 eV (PAW, Γ point, dipole correction) then relaxed it for up to 12 steps, towards 0.12 eV/Å. Atoms tagged 0 stayed where the potentials put them, and those tagged 2 moved as one body. The undoped stacks' and crystalline oxides' values were calculated beforehand in the DFT code, with the same PAW files. A threshold shift is the vacuum step of a blank, which is the same stack with a layer of HfO₂, less this stack's. The blank's layer has as many cations as this one. What HSE06 adds to the blank is taken from a blank with eight. No cell was tested for whether bonds still join the silica to the hafnia.", "check_against_measurements": "At this dose the method failed its check. With La, Al and Y, mean shifts from the blank were 0.165 V off, where predicting no shift gives 0.166, though the three came out in the measured order. From the stack with no layer, which wasn't the check's zero, they were 0.05 V off. The measured values were interpolated or scaled from other doses, and the other elements and quantities are unchecked at this one. No measured shift was compared for Ce.", "limits": "There is no silicon channel, gate metal or fixed charge, and the layer was put at the interface by hand. The potentials have no explicit long-range electrostatics. PET-MAD's energies favour large dipoles more than r²SCAN's do, so it probably exaggerates differences between layers. The slab's free faces can set its gap. The melt's height is fixed by an assumed volume for each oxide, which the added thickness mostly repeats.", "note": "This is one small glass. Its step scatters from glass to glass by 0.6 to 1.2 V, depending on the layer, so only the mean of many is a prediction. A state's shares are as the DFT code divides it among the atoms, and another division would give other shares.", "zero_of_the_shifts": "The blank only adds HfO₂ to HfO₂, which should shift nothing, yet its vacuum step lies 0.21 ± 0.05 V from that of the stack with no layer, for an unknown cause. So the zero of these shifts is unsure by about that much, and those from the blank were mostly more negative than the measured ones.", "threshold_shift_of_all_cells_V": {"mean": -0.343, "standard_error": 0.061, "cells": 125, "mean_from_the_stack_with_no_layer": -0.133}, "r2SCAN": {"vacuum_step_hafnia_less_silica_eV": 1.113, "slab_gap_eV": 1.004, "highest_filled_state_shares": {"O": 0.95, "Si": 0.0, "Hf": 0.05, "Ce": 0.0}, "lowest_empty_state_shares": {"O": 0.04, "Si": 0.0, "Hf": 0.0, "Ce": 0.96}, "threshold_shift_V": -2.542, "largest_force_left_eV_per_angstrom": 0.069, "dopants": {"Ce": {"effective_coordination_number": 3.88, "oxygen_bond_angstrom": 2.159, "share_of_its_oxygens_on_Si": 0.33, "share_of_its_oxygens_on_Hf": 0.58}}, "Si_O_Si_bridges": 38, "oxygens_on_one_Si": 19, "O_O_bonds": 0}, "structure_from_the_learned_potentials": {"cell_angstrom": [10.5, 10.5, 28.0], "elements": "O O O O O Si Si O O O O O O O Si O O Si O O O Si Si Si Si O O Si O O O Si O Si O O O O O O O Si O O O Si O Si O O Si Si O O Si O Si O O Si Si O O O Si O Si O O Si O Si O O O O Hf Hf O Hf Hf O O O O O O O O Hf O O Hf Hf O Hf O Hf Hf O O O Hf O Hf Hf O Hf O Hf O O O O Hf O Hf Hf O Hf O Hf O Hf O O O O O O O O O O O O O O O Hf Hf Hf O O O Ce O Ce O Ce O Ce O O O O", "tags": "000100001100000111100001011101001111100100100110101111101101001110011110211212212211111222212122211111211222112122121222111211122212112221212112111111111111", "positions_angstrom": [[8.595, 2.858, 5.212], [7.49, 2.323, 7.523], [4.572, 2.184, 7.807], [4.821, 5.394, 16.711], [8.938, 7.068, 8.464], [7.246, 3.088, 6.114], [4.482, 1.883, 6.218], [7.182, 4.684, 6.396], [7.805, 5.542, 10.718], [2.464, 2.055, 9.372], [0.291, 10.341, 7.877], [3.583, 8.041, 5.761], [9.866, 8.601, 6.171], [5.073, 6.066, 6.325], [10.054, 2.414, 5.815], [6.778, 9.573, 15.343], [1.639, 5.957, 12.063], [3.477, 2.996, 8.718], [3.715, 4.478, 9.348], [5.875, 2.416, 5.534], [7.478, 7.368, 6.362], [3.532, 6.531, 6.365], [8.811, 2.454, 8.445], [4.631, 10.002, 11.866], [6.568, 6.095, 6.899], [8.843, 3.768, 9.333], [1.928, 10.305, 10.248], [3.717, 5.529, 17.93], [2.935, 6.519, 7.885], [2.06, 7.778, 10.148], [10.207, 0.818, 5.477], [3.209, 9.513, 6.348], [1.885, 3.38, 11.643], [8.997, 8.489, 11.295], [1.41, 8.412, 12.786], [4.748, 6.175, 19.091], [8.996, 1.159, 9.348], [2.65, 5.409, 5.551], [6.499, 6.269, 8.52], [4.198, 1.064, 11.631], [4.184, 0.282, 5.973], [2.167, 3.931, 6.092], [1.078, 5.209, 9.742], [8.343, 9.506, 7.99], [10.048, 2.59, 7.425], [7.724, 6.682, 9.528], [4.852, 0.415, 16.867], [9.527, 10.202, 8.887], [7.622, 7.951, 10.538], [0.786, 3.398, 5.388], [1.213, 7.437, 11.535], [2.056, 9.673, 13.55], [9.748, 9.519, 10.304], [4.259, 9.172, 10.476], [1.03, 4.654, 11.317], [2.064, 4.099, 7.726], [2.848, 9.172, 9.62], [1.502, 0.554, 12.943], [1.741, 9.798, 5.753], [6.949, 3.216, 13.061], [8.673, 8.107, 7.195], [3.147, 9.31, 7.95], [10.098, 7.278, 11.321], [2.469, 1.371, 16.766], [9.552, 1.872, 15.632], [3.262, 2.797, 5.687], [2.335, 5.307, 8.797], [3.685, 9.602, 13.197], [9.973, 4.329, 11.635], [8.559, 4.095, 10.879], [8.61, 8.929, 12.768], [0.245, 10.005, 6.287], [3.934, 2.767, 22.721], [7.699, 7.828, 17.477], [3.223, 2.728, 14.111], [1.492, 2.766, 22.781], [9.082, 4.495, 18.645], [2.641, 4.516, 22.356], [9.141, 8.015, 20.767], [3.766, 1.067, 18.604], [0.053, 6.265, 21.257], [9.182, 9.771, 22.717], [8.114, 6.415, 15.079], [5.187, 2.524, 18.822], [9.895, 6.315, 19.149], [2.331, 2.281, 19.123], [2.851, 4.242, 17.486], [9.181, 2.77, 22.72], [6.74, 2.768, 22.774], [2.64, 1.015, 22.355], [6.421, 1.018, 20.956], [6.62, 1.758, 13.656], [7.887, 4.517, 22.348], [1.368, 2.928, 17.582], [1.492, 9.764, 22.78], [0.055, 2.767, 21.251], [9.144, 1.024, 20.763], [2.3, 1.446, 11.36], [6.53, 6.553, 16.491], [5.148, 9.827, 19.134], [5.543, 6.523, 14.573], [0.015, 4.596, 17.206], [2.64, 8.014, 22.357], [8.139, 4.232, 13.617], [8.881, 1.079, 18.705], [5.303, 6.268, 21.247], [6.417, 4.518, 20.957], [7.888, 8.017, 22.349], [8.503, 3.022, 16.111], [6.556, 2.945, 17.368], [3.893, 1.018, 20.769], [5.175, 2.954, 15.8], [6.741, 6.268, 22.773], [3.934, 9.77, 22.727], [9.338, 8.2, 18.577], [3.892, 8.022, 20.77], [1.119, 9.947, 17.029], [7.89, 1.018, 22.347], [1.169, 1.017, 20.965], [0.056, 9.765, 21.25], [7.95, 9.792, 18.89], [3.904, 8.147, 18.658], [7.355, 4.955, 17.542], [5.303, 2.767, 21.248], [5.196, 8.067, 17.119], [10.183, 1.051, 16.988], [10.328, 2.801, 19.051], [1.167, 4.518, 20.97], [1.494, 6.265, 22.788], [3.936, 6.268, 22.724], [2.618, 9.677, 18.317], [6.742, 9.768, 22.775], [7.351, 1.075, 17.269], [10.46, 9.936, 19.064], [9.138, 4.523, 20.764], [3.89, 4.522, 20.767], [9.182, 6.267, 22.728], [1.635, 5.172, 14.799], [1.169, 8.012, 20.968], [6.516, 9.679, 17.4], [5.302, 9.768, 21.251], [7.5, 10.371, 13.771], [2.703, 6.794, 17.827], [6.419, 8.019, 20.958], [6.124, 9.794, 12.334], [10.162, 4.845, 15.123], [5.711, 4.296, 13.09], [3.844, 4.57, 14.782], [10.498, 8.378, 16.961], [4.111, 1.146, 15.096], [9.114, 0.803, 14.542], [7.073, 6.241, 13.302], [1.964, 9.71, 15.157], [7.859, 2.85, 18.987], [7.559, 3.008, 11.512], [0.376, 2.763, 15.269]]}, "structure_after_r2SCAN": {"cell_angstrom": [10.5, 10.5, 28.0], "elements": "O O O O O Si Si O O O O O O O Si O O Si O O O Si Si Si Si O O Si O O O Si O Si O O O O O O O Si O O O Si O Si O O Si Si O O Si O Si O O Si Si O O O Si O Si O O Si O Si O O O O Hf Hf O Hf Hf O O O O O O O O Hf O O Hf Hf O Hf O Hf Hf O O O Hf O Hf Hf O Hf O Hf O O O O Hf O Hf Hf O Hf O Hf O Hf O O O O O O O O O O O O O O O Hf Hf Hf O O O Ce O Ce O Ce O Ce O O O O", "tags": "000100001100000111100001011101001111100100100110101111101101001110011110211212212211111222212122211111211222112122121222111211122212112221212112111111111111", "positions_angstrom": [[8.595, 2.858, 5.212], [7.49, 2.323, 7.523], [4.572, 2.184, 7.807], [4.831, 5.597, 16.6], [8.938, 7.068, 8.464], [7.246, 3.088, 6.114], [4.482, 1.883, 6.218], [7.182, 4.684, 6.396], [7.799, 5.556, 10.686], [2.409, 2.035, 9.302], [0.291, 10.341, 7.877], [3.583, 8.041, 5.761], [9.866, 8.601, 6.171], [5.073, 6.066, 6.325], [10.054, 2.414, 5.815], [6.786, 9.746, 15.236], [1.66, 5.948, 12.027], [3.468, 2.975, 8.728], [3.696, 4.462, 9.359], [5.875, 2.416, 5.534], [7.478, 7.368, 6.362], [3.532, 6.531, 6.365], [8.811, 2.454, 8.445], [4.681, 10.092, 11.781], [6.568, 6.095, 6.899], [8.848, 3.768, 9.331], [1.93, 10.303, 10.237], [3.732, 5.748, 17.82], [2.935, 6.519, 7.885], [2.098, 7.786, 10.161], [10.207, 0.818, 5.477], [3.209, 9.513, 6.348], [1.828, 3.382, 11.527], [9.022, 8.517, 11.306], [1.523, 8.396, 12.817], [4.777, 6.377, 18.966], [8.996, 1.157, 9.343], [2.65, 5.409, 5.551], [6.499, 6.269, 8.52], [4.202, 1.134, 11.504], [4.184, 0.282, 5.973], [2.167, 3.931, 6.092], [1.047, 5.258, 9.7], [8.343, 9.506, 7.99], [10.048, 2.59, 7.425], [7.727, 6.696, 9.524], [4.887, 0.624, 16.779], [9.527, 10.202, 8.887], [7.652, 7.963, 10.539], [0.786, 3.398, 5.388], [1.26, 7.456, 11.554], [2.156, 9.699, 13.538], [9.773, 9.517, 10.292], [4.301, 9.204, 10.429], [1.0, 4.681, 11.27], [2.064, 4.099, 7.726], [2.869, 9.184, 9.621], [1.541, 0.544, 12.903], [1.741, 9.798, 5.753], [6.874, 3.325, 12.99], [8.673, 8.107, 7.195], [3.147, 9.31, 7.95], [10.134, 7.319, 11.367], [2.468, 1.57, 16.666], [9.564, 2.062, 15.494], [3.262, 2.797, 5.687], [2.335, 5.307, 8.797], [3.769, 9.673, 13.117], [9.95, 4.381, 11.614], [8.537, 4.11, 10.876], [8.623, 8.992, 12.758], [0.245, 10.005, 6.287], [3.963, 2.978, 22.614], [7.731, 8.018, 17.364], [3.253, 2.85, 13.974], [1.522, 2.977, 22.674], [9.095, 4.703, 18.557], [2.671, 4.727, 22.249], [9.171, 8.226, 20.66], [3.792, 1.271, 18.522], [0.082, 6.476, 21.15], [9.212, 9.982, 22.61], [8.086, 6.556, 14.957], [5.209, 2.722, 18.694], [9.919, 6.518, 19.017], [2.358, 2.501, 19.031], [2.86, 4.46, 17.378], [9.211, 2.981, 22.613], [6.77, 2.979, 22.667], [2.67, 1.226, 22.248], [6.451, 1.229, 20.849], [6.552, 1.88, 13.621], [7.917, 4.728, 22.241], [1.4, 3.126, 17.505], [1.521, 9.975, 22.673], [0.084, 2.978, 21.144], [9.174, 1.235, 20.656], [2.288, 1.458, 11.327], [6.538, 6.751, 16.401], [5.189, 10.028, 19.021], [5.517, 6.687, 14.461], [0.011, 4.778, 17.077], [2.67, 8.225, 22.25], [8.074, 4.366, 13.48], [8.91, 1.284, 18.602], [5.332, 6.479, 21.14], [6.446, 4.729, 20.85], [7.918, 8.228, 22.242], [8.51, 3.208, 15.964], [6.58, 3.132, 17.259], [3.923, 1.229, 20.662], [5.16, 3.162, 15.704], [6.77, 6.479, 22.666], [3.964, 9.981, 22.62], [9.364, 8.4, 18.465], [3.922, 8.233, 20.663], [1.139, 10.149, 16.972], [7.92, 1.229, 22.24], [1.199, 1.228, 20.858], [0.086, 9.976, 21.143], [7.988, 9.992, 18.786], [3.932, 8.356, 18.567], [7.381, 5.152, 17.422], [5.333, 2.978, 21.141], [5.228, 8.272, 17.02], [10.196, 1.262, 16.845], [10.343, 3.008, 18.932], [1.197, 4.729, 20.863], [1.523, 6.476, 22.681], [3.966, 6.479, 22.617], [2.654, 9.887, 18.235], [6.771, 9.979, 22.668], [7.386, 1.27, 17.151], [10.501, 10.159, 18.926], [9.168, 4.734, 20.658], [3.919, 4.732, 20.66], [9.212, 6.478, 22.622], [1.713, 5.334, 14.731], [1.199, 8.223, 20.861], [6.546, 9.876, 17.324], [5.332, 9.979, 21.144], [7.528, 10.513, 13.686], [2.727, 7.018, 17.705], [6.448, 8.23, 20.851], [6.192, 9.945, 12.205], [10.177, 5.021, 15.029], [5.65, 4.414, 12.96], [3.827, 4.734, 14.715], [10.501, 8.602, 16.833], [4.119, 1.303, 15.005], [9.122, 0.999, 14.392], [7.02, 6.358, 13.205], [2.098, 9.804, 15.137], [7.877, 3.05, 18.863], [7.508, 3.026, 11.459], [0.368, 2.96, 15.074]]}, "run_times": ["melt and quench of 2 cells with the learned potential PET-MAD, 64 runs (156 atoms): 2,606 to 5,207 s each on 4 vCPUs (AMD EPYC, Intel Xeon).", "r²SCAN relaxation, 128 runs (156 atoms): 310 to 4,120 s each on 16 vCPUs (AMD EPYC, Intel Xeon).", "HSE06 single point, 4 runs (156 atoms): 414 to 1,351 s each on 16 vCPUs (AMD EPYC)."]}